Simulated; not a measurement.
{"formula": "Ti5MoAl2", "space_group": "I4/mmm", "property": "plasma frequency and Fermi velocity", "method": {"name": "r²SCAN", "program": "The DFT code and BoltzTraP2 26.3.1", "known_error": "In our tests on 28 metals, its plasma frequencies missed the measured ones by 13% in the median and were mostly too high, most of all in the magnets Fe and FeSn, at 1.7 and 2.6 times the measured."}, "notes": ["BoltzTraP2 interpolated the bands from 2445 irreducible k-points. The sums over the Fermi surface are at 300 K, without spin–orbit coupling, averaged over magnetic domains. The plasma frequency is Drude's, unscreened. All electrons are taken to have one mean free path λ, which isn't calculated. Correlations that make electrons heavier are left out.", "These are the figures of the magnetic order that is given, and can change much with that order.", "The remaining notes are on the crystal's structure and ground state.", "r²SCAN can give a metal moments that are too large, or that the real one lacks, and can choose the wrong order."], "structure": {"cell": {"a": 4.624, "c": 12.293}, "sites": [["Ti", "2a", 0, 0, 0], ["Ti", "8g", 0, 0.5, 0.1202], ["Mo", "2b", 0, 0, 0.5], ["Al", "4e", 0, 0, 0.2515]], "relaxed_in": "r²SCAN", "starting_structure": "a calculated one from the Alexandria database"}, "values": {"plasma_frequency_eV": 2.36, "rms_fermi_velocity_1e5_m_per_s": 2.75, "resistivity_times_mean_free_path_1e-16_ohm_m2": 26.3, "lowest_plasma_frequency_eV": 2.14, "highest_plasma_frequency_eV": 2.46, "resistivity_times_mean_free_path_along_best_axis_1e-16_ohm_m2": 25.5, "resistivity_times_mean_free_path_along_worst_axis_1e-16_ohm_m2": 28.0}, "ground_state": {"method": "r²SCAN", "program": "dft", "energy_above_hull_meV_per_atom": 44, "magnetic_order": "antiferromagnetic"}, "notes_on_the_results": {"notes": ["The plasma frequency is 2.46 eV in the ab plane and 2.14 along c, with a root mean square of 2.36. On their own k-mesh, these sums have 0.46 states per eV and atom at the Fermi level.", "The resistivity times λ is 25.5 × 10⁻¹⁶ Ω m² in the ab plane and 28.0 along c, with a harmonic mean of 26.3."]}, "run_times": {"this_property": ["r²SCAN single point with band energies, 14 runs (16 atoms, 320 k-points, spin-polarised): from 36 s (bands at 60 k-points) to 2.5 min (bands at 320 k-points) on 16 vCPUs (Intel Xeon), summing to 18 min.", "BoltzTraP2, band interpolation and Boltzmann transport, 5 runs (16 atoms, 24 bands): from 4 s (60 irreducible k-points) to 48 s (2,445 irreducible k-points) on 4 vCPUs (AMD EPYC), summing to 71 s.", "Together these used 4.9 vCPU-hours."]}}